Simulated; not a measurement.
{"step": "Ru(Me-amd)2(CO)2* → Ru(CH3NC(CH3)NCH2)(Me-amd)(CO)2* + H*", "covered_by": "NH*, 6 in the cell, or 3.8 a nm²", "abbreviations": {"Me-amd": "N,N'-dimethylacetamidinate, C4H9N2"}, "face": "Ru(0001)", "about": "Part of a network of reactions for the thermal atomic layer deposition of Ru on itself. The slab was cut from the crystal at rev-vdW-DF2's lattice (a = 2.711, c = 4.276 Å), and is 6.4 Å thick, with its lowest 50% of atoms held. In rev-vdW-DF2's tests of this slab with Cl, CO and an adatom, a finer k-mesh than the energies' moved an energy of adsorption by up to 0.01 eV (0.5%), a wider cell (where the site was the same) by 0.01 eV (0.6%), and more held layers by 0.07 eV (3.3%), where the percentages are of those energies' mean size.", "method": "Plane-wave PAW DFT in our DFT code. rev-vdW-DF2 made the structures and vibrations, from starts that learned potentials proposed, and r²SCAN+rVV10, optB88-vdW and RPBE are single points on those structures. optB88-vdW is close kin to rev-vdW-DF2, so their agreement shows little. RPBE has no dispersion, so it binds large fragments too weakly, to the slab and to each other. A star marks what is adsorbed. Energies are electronic, with no zero-point energy unless they say so. PET-MAD ran with D3 dispersion. The slab is Ru100, with its lowest 50 atoms held, in a cell of 1.59 nm² by 27.5 Å, with a dipole correction. Its k-mesh is 2×2 shifted for structures and 3×3 shifted for energies, which are extrapolated from a Gaussian smearing of 0.2 eV. Each energy had a search for lower electronic states. rev-vdW-DF2's also tested for a magnet, and the other methods have spin only where it found one. In a bond or a structure the slab's atoms are marked (s) and the layer's (l), and z is from the slab's highest atom under the layer alone. Atoms count as bonded within 1.22 times the sum of their covalent radii plus 0.1 Å, and hollows of different stacking aren't told apart. Wavenumbers are with the slab held still, so by the reduced mass the stretch of a bond to one of its atoms is too low, by up to about half where that atom is much the lighter. The layer is held still too, so the stretch of a heavy atom's bond to one of its light atoms can be several times too low. The layer's copies are spectators, and whatever the equation names is added to them. Every structure has that same count, which stay whole on the slab but are arranged anew, and its energy is taken against the layer alone, as its own search arranged it, which needn't be the lowest way. What is added can squeeze the spectators into the rest of a small cell, which can cost more than on a wide face at this coverage. Only a metal atom that is added, bare or in a complex, may bond to spectators, and not if one of its ligands is their like. Any other bond to one counts as another species, and so as another step. Whether such a layer would form, or last at a process's temperature, isn't tested here. Each reactant and product is at its lowest found, in a cell of its own with the whole layer. But Ru(Me-amd)2(CO)2* was sought by landing the free molecule, so a lower form may lie behind a barrier. A path may pass through such a form, and the values still count from the given one.", "the_layer_alone_in_rev-vdW-DF2": {"copies_by_their_bonds": {"N to 3 Ru": 6}}, "search": "The learned potential PET-MAD began 18 scans and 40 guesses with the bonds half made, tried tops in 64 further arrangements of the spectators, and refined the lowest. A further search put DFT's top on the clean face among the spectators. Another search began from a low pose of Ru(Me-amd)2(CO)2* that DFT had relaxed. DFT tried only the lowest few paths, and a lower one may exist. Moves between sites, of the spectators too, are taken to be faster than the step.", "known_errors": ["Against 15 barriers of small molecules on Ru, Rh, Ir and NiAl, derived from measurements (three are those of functionals that match molecular beams, one of them RPBE), the mean absolute error was 0.41 eV (46% of the mean size) in rev-vdW-DF2, 0.50 (55%) in r²SCAN+rVV10, 0.35 (39%) in optB88-vdW and 0.16 (18%) in RPBE. On average rev-vdW-DF2 put the 7 from the gas 0.56 eV (77%) too low, the 5 splittings on the surface 0.29 eV (31%) too low and the 3 recombinations 0.28 eV (22%) too high. In rev-vdW-DF2, 29 differences between them of over 0.2 eV (0.87 on average) were 58% off, and 86% had the right sign. So rev-vdW-DF2 missed our pass mark (0.2 eV and 25%, with differences under 50% off and 85% right in sign). RPBE met it. Trends between faces are barely tested. No measured case had a halogen, a precursor or a large ligand, or was on Mo or a silicide.", "In all 26 whole reactions that were checked against tabulated enthalpies (of metal halides, carbonyls and RuO₄), all four methods put the way from the gaseous precursor to the film too far uphill, by a mean 1.6 to 1.9 eV a molecule (47% to 57% of the mean size). Their spread doesn't show this error, and how it's shared among the steps is unknown.", "That check is of clean faces. Among spectators only two values were checked, water's binding among O on Ru and CO's barrier to burning among O on Rh (with 0.44 of a layer, against the measured 0.5), and the mean absolute error was 0.18 eV (20% of the mean size) in rev-vdW-DF2, 0.33 (37%) in r²SCAN+rVV10, 0.18 (21%) in optB88-vdW and 0.27 (30%) in RPBE. These are too few for a pass.", "A lower arrangement may exist. A fragment that is no step's reactant has seldom had such a start.", "Of 161 random states and tops on covered faces, a search twice as long from another seed found one lower by over 0.1 eV for 29 (18%), by 1.12 eV at most, and only a higher one for 25. It found one for 1 of the 2 that had none.", "In 14 random cases with no spin in the narrower cells, VASP's r²SCAN+rVV10 gave the saddles' heights over their two ends within 0.008 eV of this program's on average (1.0% of their mean size), and 0.04 eV at worst."], "outcome": "The top is a saddle that was converged on DFT's forces, with a negative curvature along its mode. DFT relaxations from its two sides gave the structures before and after it. Those could stop at 0.05 eV/Å, so either may be a shelf and no true minimum.", "top_above_the_reactants_eV": {"covered": {"rev-vdW-DF2": 0.48, "r²SCAN+rVV10": 0.52, "optB88-vdW": 0.57, "RPBE": 0.56, "range": "0.09 eV, 17% of their mean size (0.09 eV without RPBE)"}, "clean": {"rev-vdW-DF2": 0.41, "r²SCAN+rVV10": 0.45, "optB88-vdW": 0.49, "RPBE": 0.46}}, "top_above_the_free_molecule_eV": {"covered": {"rev-vdW-DF2": -3.23, "r²SCAN+rVV10": -3.94, "optB88-vdW": -3.05, "RPBE": 1.04, "range": "4.98 eV, 177% of their mean size (0.89 eV without RPBE)", "signs": "differ, but only by RPBE's"}, "clean": {"rev-vdW-DF2": -4.31, "r²SCAN+rVV10": -5.08, "optB88-vdW": -4.12, "RPBE": -0.32}}, "rise_of_the_top_from_the_clean_face_eV": {"rev-vdW-DF2": 1.08, "r²SCAN+rVV10": 1.14, "optB88-vdW": 1.07, "RPBE": 1.36, "range": "0.29 eV, 25% of their mean size (0.07 eV without RPBE)", "signs": "agree"}, "entrance": "PET-MAD pressed the molecule through the layer onto the slab and lifted it off in several ways, and DFT relaxed only the highest point of the lowest one or two, with the height of its centre held and springs that keep its bonds from stretching far, which can raise it. A point whose layer then moved by over 0.8 Å is passed over, so the easiest way in may be lower. It lay 2.1 Å from the slab, and at -0.46 eV against the free molecule in rev-vdW-DF2. So no clear barrier over the gas was seen, but the potential may hide one further in. The layer moved by up to 0.3 Å in that relaxation, so a point further in may lie higher.", "rates": {"about": "By transition-state theory, at kT/h over the highest in free energy of the top and the two sides, with no tunnelling, diffusion or count of equivalent paths. Where two fragments meet, a constant is per site, and is to be multiplied by both coverages. The adsorbate's atoms vibrate harmonically on a rigid slab, with imaginary modes and those under 50 cm⁻¹ raised to that, which understates the entropy of what is loosely bound. They leave out the layer's own vibrations and the entropy of its arrangements. The products apart have no energy here, so no rise to them is counted.", "°C": [200, 300, 400], "forward": {"rev-vdW-DF2_zero_point_change_to_the_top_eV": -0.13, "rev-vdW-DF2_prefactor_over_the_top_at_300_°C_per_s": "4.7e+12", "log10_rate_constant_per_s": {"rev-vdW-DF2": [8.9, 9.6, 10.1], "r²SCAN+rVV10": [8.4, 9.2, 9.8], "optB88-vdW": [7.9, 8.8, 9.4], "RPBE": [8.0, 8.9, 9.5], "range": [1.0, 0.8, 0.7], "range_without_RPBE": [1.0, 0.8, 0.7]}}, "from_the_gas": {"about": "Of an ideal gas that is trapped at every collision, and then either leaves or takes this step, on 15 sites a nm². It assumes a free way to where the path begins, which may be a ready hole in the layer, so the real chance may be orders of magnitude lower.", "collisions_per_site_and_s_at_10_Pa": [4500.0, 4100.0, 3700.0], "log10_chance_per_collision_if_the_way_in_is_free": {"rev-vdW-DF2": [0.0, 0.0, 0.0], "r²SCAN+rVV10": [0.0, 0.0, 0.0], "optB88-vdW": [0.0, 0.0, 0.0], "RPBE": [-22.8, -21.0, -19.7], "range": [22.8, 21.0, 19.7], "range_without_RPBE": [0.0, 0.0, 0.0]}}}, "in_rev-vdW-DF2": {"apart": {"Ru(Me-amd)2(CO)2*": "Ru to 2 Ru; N to 1 Ru (×3); N to 2 Ru; C to 1 Ru"}, "along_the_path": {"before": {"eV_against_the_top_on_the_structures_mesh": -0.48, "parting_C17–H18_Å": 1.12, "bonded": "Ru to 2 Ru; N to 1 Ru (×3); H to 1 Ru; N to 2 Ru; C to 1 Ru"}, "top": {"eV_against_the_top_on_the_structures_mesh": 0.0, "parting_C17–H18_Å": 1.48, "bonded": "Ru to 2 Ru; N to 1 Ru (×3); C to 1 Ru (×2); H to 1 Ru; N to 2 Ru"}, "after": {"eV_against_the_top_on_the_structures_mesh": -0.71, "parting_C17–H18_Å": 2.52, "bonded": "Ru to 2 Ru; N to 1 Ru (×3); C to 1 Ru (×2); H to 3 Ru; N to 2 Ru"}}, "at_the_top": {"bonds_to_the_slab_Å": {"Ru1–Ru(s)": [2.76, 2.82], "N6–Ru(s)": [2.15], "N12–Ru(s)": [2.18], "C17–Ru(s)": [2.26], "H18–Ru(s)": [1.65], "N21–Ru(s)": [2.1, 2.16], "N27–Ru(s)": [2.19], "C34–Ru(s)": [1.99]}, "own_bonds_Å": {"C2–N6": 1.47, "N6–C7": 1.32, "C7–C8": 1.51, "Ru1–N12": 2.2, "C7–N12": 1.4, "N12–C13": 1.48, "C17–N21": 1.46, "Ru1–C22": 2.12, "N21–C22": 1.43, "C22–C23": 1.51, "Ru1–N27": 2.16, "C22–N27": 1.39, "N27–C28": 1.47, "Ru1–C32": 1.85, "C32–O33": 1.17, "Ru1–C34": 2.06, "C34–O35": 1.21}, "bader_charge_e": -1.14, "bader_charges_e": {"Ru1": 0.71, "C2": 0.31, "N6": -1.08, "C7": 0.94, "C8": 0.01, "N12": -1.02, "C13": 0.29, "C17": 0.19, "N21": -0.97, "C22": 0.63, "C23": 0.04, "N27": -0.99, "C28": 0.32, "C32": 0.82, "O33": -1.15, "C34": 0.66, "O35": -1.13}, "work_function_eV": {"the_layer_alone": 4.18, "with_it": 3.65}, "wavenumbers_cm-1": "881i 46 64 75 92 98 110 121 133 146 156 168 180 197 208 220 222 227 230 254 264 280 289 302 318 323 355 356 381 393 399 404 408 424 441 470 485 503 516 529 537 538 547 571 599 645 781 787 851 918 941 990 994 1005 1008 1062 1077 1079 1083 1087 1090 1108 1121 1174 1200 1210 1259 1294 1349 1358 1364 1384 1388 1392 1404 1408 1415 1417 1418 1425 1433 1444 1450 1453 1505 1637 1886 1934 2853 2892 2905 2907 2927 2951 2952 2964 2976 2977 2996 2997 3017 3018 3027 3065 3092", "to_the_nearest_spectators_Å": ["H24–H(l) 2.05", "H5–H(l) 2.47", "H14–N(l) 2.50"], "structure_Å": "Ru1 0.00 0.00 2.30; C2 -3.77 2.56 2.81; H3 -4.62 2.21 2.21; H4 -3.78 2.03 3.78; H5 -3.94 3.64 2.99; N6 -2.53 2.34 2.06; C7 -1.39 2.49 2.71; C8 -1.36 3.08 4.10; H9 -0.78 2.45 4.80; H10 -0.86 4.06 4.06; H11 -2.35 3.23 4.52; N12 -0.17 2.19 2.10; C13 0.99 2.85 2.74; H14 1.90 2.44 2.29; H15 1.04 2.66 3.83; H16 0.97 3.94 2.55; C17 -3.52 -0.63 2.05; H18 -4.55 0.24 1.43; H19 -3.29 0.17 2.77; H20 -4.20 -1.37 2.51; N21 -2.28 -1.25 1.61; C22 -1.33 -1.62 2.60; C23 -1.87 -2.04 3.95; H24 -2.41 -3.00 3.87; H25 -1.07 -2.16 4.69; H26 -2.58 -1.29 4.33; N27 -0.15 -2.14 2.08; C28 0.68 -2.98 2.95; H29 0.78 -2.57 3.96; H30 1.69 -3.05 2.51; H31 0.26 -4.00 2.99; C32 0.35 0.11 4.12; O33 0.60 0.18 5.26; C34 2.00 -0.21 1.82; O35 3.01 -0.33 2.46; Ru(s) -1.44 -0.25 -0.11; Ru(s) 1.38 -0.19 -0.08; Ru(s) -2.73 2.16 -0.07; Ru(s) -0.04 2.18 -0.07; Ru(s) -4.08 -0.20 -0.10; Ru(s) -2.71 -2.51 -0.02; Ru(s) 0.02 -2.53 -0.07; H(l) -2.70 -4.15 2.20; H(l) -5.53 5.36 2.21; N(l) 4.07 2.92 1.14"}}, "notes": ["In RPBE the reactant lies above the free molecule at this structure, so barriers and rates from that state mean little there."], "run_times": ["a search for a fragment's layers with the learned potential PET-MAD (162 atoms): 2,599 s on 16 vCPUs (AMD EPYC).", "anneals by molecular dynamics, and relaxations with a learned potential, and not DFT (112 atoms): 93 s on one shared H100.", "relaxations with a learned potential, and not DFT (112 atoms): 1 s on one shared H100.", "rev-vdW-DF2 relaxation of a slab in our DFT code, 4 runs (112 atoms): 84 to 139 s each on 16 vCPUs (AMD EPYC).", "rev-vdW-DF2 single point on a slab in our DFT code, with a search for lower electronic states, 3 runs (112 atoms): 53 to 820 s each on 16 vCPUs (AMD EPYC).", "a search for a fragment's poses with the learned potential PET-MAD (135 atoms): 962 s on 16 vCPUs (AMD EPYC).", "a search for a step's saddles with the learned potential PET-MAD, 4 runs (135 to 147 atoms): 258 to 4,269 s each on 16 vCPUs (AMD EPYC, Intel Xeon).", "a search for a fragment's poses among spectators with the learned potential PET-MAD (147 atoms): 1,818 s on 16 vCPUs (AMD EPYC).", "rev-vdW-DF2 search for a saddle and its ends in our DFT code, with the learned potential PET-MAD choosing the steps, 2 runs (147 atoms): 2,965 to 6,436 s each on 16 vCPUs (AMD EPYC, Intel Xeon).", "r²SCAN+rVV10 single point on a slab in our DFT code, with a search for lower electronic states, 2 runs (112 to 147 atoms): 317 to 540 s each on 16 vCPUs (AMD EPYC).", "optB88-vdW single point on a slab in our DFT code, with a search for lower electronic states, 2 runs (112 to 147 atoms): 142 to 154 s each on 16 vCPUs (AMD EPYC).", "RPBE single point on a slab in our DFT code, with a search for lower electronic states, 2 runs (112 to 147 atoms): 80 to 181 s each on 16 vCPUs (AMD EPYC, Intel Xeon).", "a run of our DFT code that needed more memory (147 atoms): 318 s on 16 vCPUs (AMD EPYC).", "rev-vdW-DF2 single point on a slab in our DFT code, with a search for lower electronic states (147 atoms): 462 s on 32 vCPUs (AMD EPYC).", "rev-vdW-DF2 force constants of an adsorbate by finite differences in our DFT code, 6 runs (147 atoms): 1,344 to 5,387 s each on 16 vCPUs (AMD EPYC, Intel Xeon)."]}